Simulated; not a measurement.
{"formula": "MgZn7Se8", "space_group": "F-43m", "property": "point defect", "of": {"defect": "Mg on Zn's site", "site": ["Zn", "4b", 0.5, 0.5, 0.5]}, "method": {"name": "r²SCAN supercell at one k-point, searched from several starting structures in PBEsol, corrected for its size, and set against HSE06's band edges, with the energies of the states that are stable or nearly so from a larger supercell of 128 atoms", "program": "VASP 6.6.1, with our DFT code for the band edges and the permittivity, and pydefect 0.10.1 for the correction", "known_error": "This sort of defect wasn't checked systematically, but donors' levels deeper than 0.1 eV were 0.4 eV from measured ones on average, and anion vacancies' 0.6 eV; formation energies were 0.5 eV off for Schottky and Frenkel pairs, nearly all in halides, and a like calculation of neutral oxygen vacancies was 0.8 eV off; those tests had no larger supercell."}, "notes": ["An electron that might trap itself beside it wasn't sought. Only the nearest neighbours are listed, so longer bonds may be left out. An element's sites are numbered in the order in which the structure lists them. HSE06 often makes so wide a gap too narrow, by a few tenths of an eV or, in the widest, by over 2 eV, so levels may lie further from one edge or both than is given, and one just inside the true gap may be missed. The edges' error also passes into the formation energies of charged states, and of those with a shallow or localised carrier.", "The remaining notes are on the crystal's structure and ground state.", "The gap in r²SCAN is typically 20 to 30% too narrow, by our tests."], "caution": "Some of these results are doubtful; see the notes after them.", "structure": {"cell": {"a": 11.402}, "sites": [["Mg", "4a", 0, 0, 0], ["Zn", "4b", 0.5, 0.5, 0.5], ["Zn", "24g", 0, 0.25, 0.25], ["Se", "16e", 0.128, 0.128, 0.128], ["Se", "16e", 0.6251, 0.6251, 0.6251]], "relaxed_in": "r²SCAN", "starting_structure": "an ordered model of a disordered alloy, made by putting other elements into a structure from the Materials Project or the Crystallography Open Database and relaxing it with the learned potential PET-OMat"}, "values": {"host_band_gap_eV": 2.49, "stable_charges": [0], "transition_levels": [], "formation_energy_with_fermi_level_at_valence_band_top_eV": {"0": 0.04}, "formation_energy_with_fermi_level_in_mid_gap_eV": 0.04, "growth_for_these_energies": {"favours_the_defect": "most", "chemical_potentials_from_elements_at_0_K_eV": {"Mg": -2.95, "Zn": -1.7}, "in_equilibrium_with": ["the phases into which the crystal would decompose, in its place", "solid MgSe from the Materials Project"]}}, "ground_state": {"method": "r²SCAN", "program": "our DFT code", "energy_above_hull_meV_per_atom": 9, "magnetic_order": "none"}, "notes_on_the_results": {"notes": ["Charges from +2 to −2 were calculated, in a supercell of 64 atoms whose images lie 11.4 Å apart. There, at one mean-value k-point, away from Γ, VASP relaxed 30 defect structures with PBEsol, and then, with r²SCAN, the best at each charge that the defect held. A relaxation stops, often at its first step in the second functional, once it is predicted to gain under 4 meV more in the first or 8 meV in the second, and that gain is counted. One that runs out of steps may have up to 50 meV left. The size correction (after Kumagai and Oba) uses a static permittivity of 9.1. Each of two sites of Zn had its own search through the charges. The numbers here are for the site Zn1, on which the defect costs least in r²SCAN, to within 0.1 eV, in mid-gap.", "Aligned by the mean electrostatic potential, HSE06's valence-band top lies 0.33 eV below r²SCAN's, and its conduction-band bottom 0.20 eV above r²SCAN's, whose gap is 1.95 eV with the supercell's settings. Unless it is said below, a deep level stays put while those edges move, so its depth changes by that edge's shift.", "With r²SCAN, VASP also relaxed the states that are stable or nearly so in a larger supercell, of 128 atoms whose images lie 16.1 Å apart, and corrected them likewise. That changed their energies by +0.02 eV at 0. The results include those changes, while the structures and any other state's energy are the first cell's. Counting from the valence-band top, the first cell alone gave no level in the gap.", "The defect is neutral at every Fermi level, with no level in the gap.", "At a charge of 0, it has 4 Se at 2.56 Å, where Zn had 4 Se at 2.47 Å.", "These energies put the crystal 9 meV per atom above its competing phases of other formulas, which is within the functional's error, so it is taken as level with them, which narrows the chemical potentials' range or fixes them.", "The levels on the other site are only for information, and are from r²SCAN's energies in the first supercell, counted from HSE06's valence-band top. On Zn2 it costs 0.02 eV more in mid-gap, and has no level in the gap.", "With the Fermi level at the valence-band top, the formation energy is 1.07 eV at a charge of +2. By these runs that charge is never stable, and in a larger cell the defect may not keep it."]}, "run_times": {"this_property": ["Our DFT code, r²SCAN single point (16 atoms, 3×3×3 k-mesh): 11 s on 4 vCPUs (AMD EPYC).", "Our DFT code, HSE06 single point with band energies (16 atoms, 3×3×3 k-mesh, bands at 1 k-point): 47 s on 16 vCPUs (AMD EPYC).", "Our DFT code, r²SCAN single point with band energies (16 atoms, 4×4×4 k-mesh, bands at 4 k-points): 15 s on 4 vCPUs (AMD EPYC).", "Our DFT code, r²SCAN DFPT Γ-point phonons, permittivity and Born charges with their ground state (16 atoms, 4×4×4 k-mesh, further k-points of its own for the field's response): 81 s on 16 vCPUs (AMD EPYC).", "pydefect, finite-size charge corrections, 30 runs: 2 to 4 s each on 4 vCPUs (AMD EPYC), summing to 78 s.", "Its runs, timed or not, include those on the perfect crystal, and any on an element, but not those behind its hull of competing phases."]}}